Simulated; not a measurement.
{"formula": "La2Rh4GaAs3", "space_group": "P-4m2", "property": "relaxed structure and formation energy", "method": {"name": "r²SCAN", "program": "dft", "known_error": "On compounds other than oxides and halides in our tests, it missed measured formation enthalpies by 0.06 eV per atom and volumes by 1.6% on average. Its competing phases and elements may have used any of our builds. Put on one zero, their energies agreed within 0.13 meV per atom in nine of ten, but about one magnetic run in fifty ended in another state."}, "notes": ["A learned potential took the relaxation's first steps, and DFT finished it. No distortion of lower symmetry was looked for, except any that an order of spins or orbitals brings, so the crystal may be unstable against one.", "The hull is built from a list of measured and predicted phases of these elements, in the same method. Most of those were relaxed by a learned potential and then loosely by DFT, which in a few left the potential's cell as it was.", "In our tests the cohesive energies of 22 transition metals missed by 0.4 eV per atom on average, and a compound carries its elements' errors in proportion.", "The states at the Fermi level are averaged over about 0.1 eV.", "A label such as Rh1 counts that element's sites, in the structure's order.", "Our list of phases has no other structure of this formula, so none was compared."], "caution": "Some of these results are doubtful; see the notes after them.", "structure": {"cell": {"a": 4.273, "c": 10.146}, "sites": [["La", "2g", 0, 0.5, 0.2543], ["Rh", "1a", 0, 0, 0], ["Rh", "1b", 0.5, 0.5, 0], ["Rh", "2g", 0, 0.5, 0.6258], ["Ga", "1c", 0.5, 0.5, 0.5], ["As", "1d", 0, 0, 0.5], ["As", "2g", 0, 0.5, 0.8673]], "relaxed_in": "r²SCAN", "before_relaxation": {"source": "a calculated one from the Alexandria database", "space_group": "P-4m2", "cell": {"a": 4.279, "c": 10.274}, "sites": [["La", "2g", 0, 0.5, 0.2544], ["Rh", "1a", 0, 0, 0], ["Rh", "1b", 0.5, 0.5, 0], ["Rh", "2g", 0, 0.5, 0.6274], ["Ga", "1c", 0.5, 0.5, 0.5], ["As", "1d", 0, 0, 0.5], ["As", "2g", 0, 0.5, 0.8657]]}}, "values": {"formation_energy_eV_per_atom": -1.038, "energy_above_hull_meV_per_atom": 51, "cohesive_energy_eV_per_atom": 5.15, "band_gap_eV": 0.0, "states_at_fermi_level_per_eV_per_atom": 0.63, "unenhanced_sommerfeld_coefficient_mJ_per_K2_per_mol_of_atoms": 1.49, "density_g_per_cm3": 8.82, "volume_Å3_per_atom": 18.53, "magnetic_order": "antiferromagnetic", "kind_of_order_is_decided_in_this_method": false, "net_moment_μB_per_formula_unit": 0.0, "dimensions_of_bonding": 3, "is_polar": false, "nearest_neighbours_Å": {"Rh–As": 2.45, "Rh–Ga": 2.49, "La–Rh": 3.26}, "neighbours": {"La": "8 Rh (4 at 3.26 and 4 at 3.35 Å), 6 As (4 at 3.26 and 2 at 3.28 Å) and 2 Ga at 3.28 Å [LaAs₆ trigonal prism; 1 more As at 3.93 Å]", "Rh1 and Rh2": "4 As at 2.53 Å, 4 Rh at 3.02 Å and 4 La at 3.35 Å [RhAs₄ tetrahedron, angles 107 to 116°]", "Rh3": "3 As (1 at 2.45 and 2 at 2.49 Å), 2 Ga at 2.49 Å and 4 La at 3.26 Å", "Ga": "4 Rh at 2.49 Å, 4 As at 3.02 Å and 4 La at 3.28 Å", "As1": "4 Rh at 2.49 Å, 4 Ga at 3.02 Å and 4 La at 3.28 Å", "As2": "5 Rh (1 at 2.45 and 4 at 2.53 Å) and 4 La at 3.26 Å"}, "lowest_mixture_of_other_formulas": [{"formula": "LaRh3As2", "space_group": "C2/m", "share_of_atoms": 0.6, "formation_energy_eV_per_atom": -0.96, "structure_is_from": "Alexandria"}, {"formula": "LaAs", "space_group": "Fm-3m", "share_of_atoms": 0.2, "formation_energy_eV_per_atom": -1.838, "structure_is_from": "the Materials Project"}, {"formula": "RhGa", "space_group": "Pm-3m", "share_of_atoms": 0.2, "formation_energy_eV_per_atom": -0.727, "structure_is_from": "the Materials Project"}], "energy_above_that_mixture_meV_per_atom": 51}, "notes_on_the_results": {"notes": ["Through its 6 As, La shares faces with 2 La, edges with 2 La, 9 Rh and 2 Ga, and corners with 8 La (La–As–La 125 to 136°), 10 Rh and 4 Ga. Through their 4 As, Rh1 and Rh2 each share edges with 4 La and 4 Rh, and corners with 8 La and 8 Rh (Rh–As–Rh 116 to 122°). Through its 3 As, Rh3 shares edges with 5 La and 2 Ga, and corners with 2 La, 10 Rh (Rh–As–Rh 105 to 122°) and 4 Ga. Through its 4 As, Ga shares edges with 4 La, 4 Rh and 4 Ga, and corners with 8 La, 8 Rh and 4 Ga (Ga–As–Ga 180°).", "The formation energy is relative to double hcp La, fcc Rh, α-Ga and black As (not its usual form).", "The magnetic order is undecided, since the lowest states are too close to rank with confidence. Only some starts reach its moments, and DFT often gives such a metal moments that the real one lacks, so this one's may not be real."]}, "run_times": {"relaxation_and_ground_state": ["The learned potential PET-MAD, first guess at the structure, which DFT may not use (10 atoms): 11 s on 4 vCPUs (AMD EPYC).", "r²SCAN single point, 11 runs (10 atoms): from 12 s (192 k-points, light settings) to 77 s (192 k-points, spin-polarised, light settings) on 4 vCPUs (AMD EPYC), summing to 4.6 min.", "r²SCAN single point, 7 runs (20 atoms, spin-polarised): from 16 s (98 k-points, light settings) to 45 s (256 k-points) on 16 vCPUs (AMD EPYC), summing to 3.9 min.", "r²SCAN relaxation (10 atoms, 196 k-points, 5 steps): 25 s on 4 vCPUs (AMD EPYC).", "r²SCAN relaxation (20 atoms, 98 k-points, spin-polarised, 6 steps): 56 s on 16 vCPUs (AMD EPYC).", "r²SCAN single point with band energies (20 atoms, 256 k-points, bands at 77 k-points, spin-polarised): 78 s on 16 vCPUs (AMD EPYC).", "Together these used 2.0 vCPU-hours."]}}